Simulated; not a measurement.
{"formula": "Cs2PuCl6", "space_group": "Fm-3m", "property": "relaxed structure and formation energy", "method": {"name": "r²SCAN+U (U = 1 eV on Pu)", "program": "dft", "known_error": "On 18 oxides and halides of Np and Pu in our tests, each left out of the fit of its elements' energies, it missed measured formation enthalpies by 0.04 eV per atom on average, but, partly against estimated enthalpies, it put some halides 0.05 to 0.27 too low."}, "notes": ["A learned potential took the relaxation's first steps, and DFT finished it. No distortion of lower symmetry was looked for, except any that an order of spins or orbitals brings, so the crystal may be unstable against one.", "The values with spin–orbit coupling rest on a further run, with no atom moved and the spins started along c. All the others leave it out.", "The hull is built from a list of measured and predicted phases of these elements, in the same method. Most of those were relaxed by a learned potential and then loosely by DFT, which in a few left the potential's cell as it was.", "The energies of the metals with a U, and of O₂, F₂ and Cl₂, each have a shift that is fitted to measured formation enthalpies.", "The density takes Pu's mass number as 244.", "The formation energy is relative to bcc Cs, Pu's fitted energy and Cl₂'s fitted energy.", "The moments on plutonium are the spins alone, without the orbital moment, which opposes the spin and is usually as large or larger. The real moments on plutonium, and their order, may be quite different, or they may vanish.", "Plutonium has no stable isotope, so this crystal is radioactive.", "The formation energy isn't corrected for spin–orbit coupling.", "In our tests on NpO₂ and PuO₂, the gap in r²SCAN+U was 0.9 to 1.4 eV too narrow (against the measured gaps in McCleskey et al., J. Appl. Phys. 113, 013515, 2013).", "r²SCAN+U can choose the wrong magnetic order, or give one to a crystal that really has none."], "caution": "Some of these results are doubtful; see the notes after them.", "values": {"formation_energy_eV_per_atom": -2.255, "energy_above_hull_meV_per_atom": 0, "band_gap_eV": 1.62, "gap_is_direct": false, "least_direct_gap_eV": 1.7, "density_g_per_cm3": 3.93, "volume_Å3_per_atom": 33.9, "magnetic_order": "ferromagnetic", "kind_of_order_is_decided_in_this_method": false, "net_moment_μB_per_formula_unit": 4.0, "band_gap_with_spin_orbit_eV": 1.57, "dimensions_of_bonding": 3, "is_polar": false, "nearest_neighbours_Å": {"Pu–Cl": 2.6, "Cs–Cl": 3.78}, "neighbours": {"Cs": "12 Cl at 3.78 Å [CsCl₁₂ cuboctahedron]", "Pu": "6 Cl at 2.60 Å [PuCl₆ octahedron]", "Cl": "1 Pu at 2.60 Å and 4 Cs at 3.78 Å"}, "lowest_mixture_of_other_formulas": [{"formula": "Cs3PuCl6", "space_group": "C2/c", "share_of_atoms": 0.635, "formation_energy_eV_per_atom": -2.399, "structure_is_by_analogy": true}, {"formula": "PuCl4", "space_group": "I4_1/a", "share_of_atoms": 0.238, "formation_energy_eV_per_atom": -2.027, "structure_is_by_analogy": true}, {"formula": "CsCl3", "space_group": "Pnma", "share_of_atoms": 0.127, "formation_energy_eV_per_atom": -1.233, "structure_is_by_analogy": true}], "energy_above_that_mixture_meV_per_atom": -93}, "measured": ["Measured on Cs2PuCl6 (P-3m1): formation enthalpy -1982 kJ/mol (single crystal, 298.15 K).", "Measured on Cs2PuCl6 (P-3m1): formation enthalpy -1982 kJ/mol, or -2.282 eV/atom (298.15 K, selected value of the NEA critical review).", "Measured on Cs2PuCl6 (P-3m1): volume 32.26 Å³/atom (diffraction)."], "structure": {"cell": {"a": 10.686}, "sites": [["Cs", "8c", 0.25, 0.25, 0.25], ["Pu", "4a", 0, 0, 0], ["Cl", "24e", 0.2435, 0, 0]], "relaxed_in": "r²SCAN+U (U = 1 eV on Pu)", "before_relaxation": {"source": "a calculated one from the Alexandria database", "space_group": "Fm-3m", "cell": {"a": 10.915}, "sites": [["Cs", "8c", 0.25, 0.25, 0.25], ["Pu", "4a", 0, 0, 0], ["Cl", "24e", 0.2382, 0, 0]]}}, "notes_on_the_results": {"notes": ["Another state ties with parallel spins, which are shown by convention.", "Another structure of this formula, a measured one (COD 2310852) in space group P-3m1, lies 3 meV per atom below the crystal, which counts as a tie, and its volume is about 2% smaller.", "The magnetic order is undecided, since the lowest states are too close to rank with confidence. The spins lie 7.5 Å or more apart and hardly couple, so they would be paramagnetic at all but the lowest temperatures.", "An order of the f orbitals strains the crystal by up to 1.1% and shifts atoms by up to 0.03 Å, which is averaged out in the structure that is given.", "Occupations of the f shells' natural orbitals, out of 1 for each spin, with U = 1 eV on Pu: Pu, majority 0.99 × 4, 0.19 × 2, 0.09 and minority 0.12 × 2, 0.10, 0.04 × 3, 0.00. These 5f orbitals are found without spin–orbit coupling, which would mix them, so the real states are combinations of them.", "The electrons with a U may settle in several states, and this is the lowest that a search found in this cell. The orbitals with a U have less symmetry than the starting structure, and the atoms were free to follow. An order of f orbitals can distort a crystal far more here than it really does.", "The band gap is indirect, from Γ to L. Both edges of the gap belong to the majority spin. The least direct gap within one spin lies at Γ."]}, "run_times": {"relaxation_and_ground_state": ["The learned potential PET-OMat, first guess at the structure, which DFT may not use (9 atoms): 8 s on 4 vCPUs (AMD EPYC).", "r²SCAN+U single point, 10 runs (spin-polarised): from 9 s (9 atoms, 16 k-points, light settings) to 36 s (9 atoms, 3×3×3 k-mesh) on 4 vCPUs (Intel Xeon), summing to 4.2 min.", "r²SCAN+U single point, 2 runs (18 atoms, 32 k-points, spin-polarised, light settings): 26 to 40 s each on 16 vCPUs (Intel Xeon).", "r²SCAN+U search for the lowest filling of the orbitals, 3 runs (9 atoms, 2×2×2 k-mesh, spin-polarised, light settings): 11 to 90 s each on 4 vCPUs (Intel Xeon), summing to 2.9 min.", "r²SCAN+U relaxation, 3 runs (9 atoms, 3×3×3 k-mesh, spin-polarised): from 42 s (2 steps) to 3.6 min (8 steps) on 4 vCPUs (Intel Xeon), summing to 5.7 min.", "r²SCAN+U relaxation, 3 runs (spin-polarised, 2 steps): from 22 s (9 atoms, 5×5×5 k-mesh) to 71 s (18 atoms, 64 k-points) on 16 vCPUs (Intel Xeon), summing to 2.0 min.", "r²SCAN+U single point with band energies (9 atoms, 128 k-points, bands at 32 k-points, spin-polarised): 26 s on 16 vCPUs (Intel Xeon).", "r²SCAN+U single point with band energies, 2 runs (9 atoms, spin-polarised): 26 s (3×3×3 k-mesh, bands at 10 k-points) and 48 s (128 k-points, bands at 6 k-points) on 4 vCPUs (Intel Xeon).", "r²SCAN+U+SOC single point with band energies (9 atoms, 3×3×3 k-mesh, bands at 10 k-points): 76 s on 16 vCPUs (Intel Xeon).", "Together these used 2.2 vCPU-hours."]}}